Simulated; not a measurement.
{"material": "amorphous SiO₂/largely crystalline HfO₂ with an oxide layer of 50% Be and 50% Mg, at 10.9×10¹⁴ cations/cm²", "family": "thinner and thicker dipole layers between amorphous silica and largely crystalline hafnia", "design": {"dopant": "Be", "codopant": "Mg", "share": 50, "cations": 12}, "added_cations_1e14_per_cm2": {"Be": 5.44, "Mg": 5.44}, "method": "Learned potentials made this structure. NEP89 quenched the two films, and PET-MAD relaxed them, and then, with every mass set to 25 u, melted the middle of the stack at 5000 K, held it at 3200 K for 4.5 ps, cooled it to 1400 K in 9 ps and then to 100 K, and relaxed it. r²SCAN at 500 eV (PAW, Γ point, dipole correction) then relaxed it for up to 12 steps, towards 0.12 eV/Å. Atoms tagged 0 stayed where the potentials put them, and those tagged 2 moved as one body. The undoped stacks' and crystalline oxides' values were calculated beforehand in the DFT code, with the same PAW files. A threshold shift is the vacuum step of a blank, which is the same stack with a layer of HfO₂, less this stack's. The blank's layer has as many cations as this one. What HSE06 adds to the blank is taken from a blank with eight. No cell was tested for whether bonds still join the silica to the hafnia.", "check_against_measurements": "At this dose the method failed its check. With La, Al and Y, mean shifts from the blank were 0.37 V off, where predicting no shift gives 0.29, though the three came out in the measured order. From the stack with no layer, which wasn't the check's zero, they were 0.20 V off. The measured values were interpolated or scaled from other doses, and the other elements and quantities are unchecked at this one. No measured shift was compared for Be. Measured with Mg alone, in other stacks: −0.2 V (Ritzenthaler et al., ICICDT 2015) and −0.5 V (Sato et al., VLSI Symposium 2008), both at unknown doses.", "limits": "There is no silicon channel, gate metal or fixed charge, and the layer was put at the interface by hand. The potentials have no explicit long-range electrostatics. PET-MAD's energies favour large dipoles more than r²SCAN's do, so it probably exaggerates differences between layers. The slab's free faces can set its gap. The melt's height is fixed by an assumed volume for each oxide, which the added thickness mostly repeats.", "note": "This is one small glass. Its step scatters from glass to glass by 0.6 to 1.2 V, depending on the layer, so only the mean of many is a prediction. A state's shares are as the DFT code divides it among the atoms, and another division would give other shares.", "zero_of_the_shifts": "The blank only adds HfO₂ to HfO₂, which should shift nothing, yet its vacuum step lies 0.41 ± 0.05 V from that of the stack with no layer, for an unknown cause. So the zero of these shifts is unsure by about that much, and those from the blank were mostly more negative than the measured ones. This layer's mean shift is negative from the blank and positive from the stack with no layer, so the calculation doesn't show which way it moves a threshold.", "threshold_shift_of_all_cells_V": {"mean": -0.399, "standard_error": 0.084, "cells": 128, "mean_from_the_stack_with_no_layer": 0.011}, "r2SCAN": {"vacuum_step_hafnia_less_silica_eV": -0.405, "slab_gap_eV": 4.417, "highest_filled_state_shares": {"O": 0.94, "Si": 0.02, "Hf": 0.02, "Mg": 0.01, "Be": 0.02}, "lowest_empty_state_shares": {"O": 0.4, "Si": 0.0, "Hf": 0.59, "Mg": 0.0, "Be": 0.0}, "threshold_shift_V": -0.663, "largest_force_left_eV_per_angstrom": 0.731, "dopants": {"Be": {"effective_coordination_number": 3.24, "oxygen_bond_angstrom": 1.578, "share_of_its_oxygens_on_Si": 0.47, "share_of_its_oxygens_on_Hf": 0.71}, "Mg": {"effective_coordination_number": 4.21, "oxygen_bond_angstrom": 2.003, "share_of_its_oxygens_on_Si": 0.43, "share_of_its_oxygens_on_Hf": 0.7}}, "Si_O_Si_bridges": 40, "oxygens_on_one_Si": 16, "O_O_bonds": 0}, "structure_from_the_learned_potentials": {"cell_angstrom": [10.5, 10.5, 28.0], "elements": "O O Si O Si O Si O O O O Si O Si O O Si O O O O O O Si O O O O Si O O O Si Si Si O O Si O O Si O Si O O Si Si O O Si O Si Si O Si Si O O O O O O O O O O O Si O O Si Si Hf O O Hf O Hf Hf O O O O O O Hf O Hf O O O O O Hf Hf O Hf Hf O O Hf Hf O O Hf Hf Hf O O Hf O Hf O O O O O O Hf Hf O O O Hf O Hf O O O O O O O O O O O O Hf O O O Hf Hf O O O O O Mg O Be O O Be Mg Mg Be O Mg O O Mg O Be Be Be Mg", "tags": "111000110001001010101111110011110111101001001100010100001011100110110101222222112212222211212222122111211211212111222212121211211121111121121121111111111111111111111111", "positions_angstrom": [[6.39, 2.918, 10.048], [4.203, 6.589, 8.87], [1.808, 4.674, 11.093], [10.055, 2.446, 8.854], [4.059, 4.326, 5.904], [10.076, 6.903, 7.695], [2.738, 7.302, 12.171], [8.796, 0.257, 10.004], [9.13, 8.247, 5.817], [6.52, 6.773, 7.658], [8.006, 0.011, 5.749], [5.024, 6.632, 10.261], [5.602, 4.932, 5.838], [1.937, 6.441, 5.596], [2.937, 4.67, 9.923], [5.473, 0.71, 6.486], [9.01, 3.736, 14.446], [7.048, 4.171, 7.89], [2.873, 5.809, 17.437], [9.766, 10.467, 7.602], [1.718, 6.761, 9.355], [5.866, 7.991, 10.022], [4.448, 10.275, 10.025], [3.385, 0.921, 9.45], [6.129, 5.44, 10.238], [8.386, 8.804, 11.727], [3.003, 5.303, 5.058], [2.064, 6.485, 7.221], [10.372, 9.85, 16.558], [5.254, 3.374, 12.495], [0.45, 4.475, 10.28], [10.322, 2.777, 14.565], [3.913, 1.186, 6.33], [9.015, 9.125, 10.316], [7.012, 4.28, 9.517], [5.635, 9.191, 12.623], [0.921, 10.473, 12.512], [9.46, 9.825, 6.112], [8.507, 4.306, 10.078], [7.665, 1.368, 7.943], [1.809, 9.397, 5.853], [8.336, 8.065, 9.289], [6.841, 5.403, 6.835], [6.835, 9.361, 7.862], [9.94, 0.847, 17.145], [9.818, 3.361, 10.229], [6.793, 7.977, 8.717], [0.389, 10.054, 5.328], [3.007, 0.001, 5.621], [1.362, 9.807, 11.078], [3.948, 2.685, 5.612], [2.95, 5.621, 8.584], [1.074, 7.456, 8.056], [0.328, 6.162, 5.291], [9.141, 1.09, 8.618], [9.542, 6.713, 6.169], [2.065, 3.53, 12.167], [3.537, 4.511, 7.384], [9.81, 2.414, 11.528], [6.136, 1.056, 11.564], [1.627, 6.075, 12.006], [3.166, 1.264, 7.776], [1.465, 8.93, 7.416], [2.463, 8.646, 11.336], [4.926, 7.092, 15.284], [2.218, 7.992, 5.091], [8.326, 3.98, 15.932], [5.331, 2.446, 11.146], [8.254, 5.712, 6.056], [1.932, 0.451, 10.048], [6.946, 0.243, 6.992], [5.014, 10.3, 11.614], [9.811, 8.769, 22.505], [2.807, 2.272, 20.936], [8.056, 4.676, 22.932], [8.06, 0.862, 21.416], [9.805, 2.274, 20.933], [4.558, 0.862, 21.42], [8.396, 9.023, 13.671], [7.994, 1.141, 19.13], [2.808, 7.52, 20.92], [1.059, 9.914, 22.937], [8.014, 6.426, 19.363], [8.062, 9.918, 22.938], [9.809, 4.992, 21.117], [6.31, 8.771, 22.509], [6.308, 10.247, 21.127], [1.061, 6.108, 21.4], [7.866, 3.169, 13.398], [8.447, 0.391, 13.704], [4.556, 9.917, 22.942], [0.981, 6.417, 19.091], [9.814, 7.52, 20.917], [2.81, 3.525, 22.518], [6.308, 3.528, 22.513], [8.057, 2.232, 22.889], [2.832, 2.098, 18.739], [9.807, 3.526, 22.515], [9.81, 10.246, 21.121], [0.322, 8.86, 17.743], [4.405, 10.007, 17.183], [7.835, 6.077, 15.666], [4.56, 2.23, 22.893], [7.254, 7.795, 14.797], [6.389, 7.633, 18.745], [1.059, 0.861, 21.415], [1.308, 1.814, 15.872], [9.846, 3.798, 18.069], [1.059, 7.472, 22.875], [9.643, 7.498, 18.764], [1.059, 4.67, 22.933], [0.793, 5.098, 17.364], [4.444, 0.901, 19.263], [3.038, 8.368, 16.921], [6.309, 4.993, 21.112], [8.062, 7.478, 22.871], [6.304, 2.273, 20.933], [2.811, 4.99, 21.119], [3.04, 7.372, 18.721], [8.06, 6.111, 21.398], [1.12, 5.81, 15.52], [4.56, 4.674, 22.934], [3.74, 5.07, 14.565], [2.809, 8.769, 22.508], [1.136, 1.24, 19.36], [7.795, 10.35, 17.46], [1.055, 2.227, 22.89], [4.706, 6.285, 19.26], [9.272, 5.336, 14.098], [2.866, 0.884, 17.051], [6.311, 7.523, 20.919], [10.296, 8.344, 13.793], [9.466, 6.353, 17.069], [0.874, 10.241, 15.307], [0.15, 9.008, 10.302], [6.551, 6.263, 17.196], [4.563, 7.477, 22.871], [6.309, 8.898, 17.039], [6.12, 2.191, 18.837], [2.809, 10.245, 21.124], [2.507, 7.636, 13.735], [4.568, 8.765, 18.863], [4.56, 6.109, 21.398], [2.974, 6.736, 15.545], [8.907, 9.378, 16.024], [3.944, 2.2, 10.326], [4.163, 6.684, 11.637], [4.443, 3.361, 18.549], [8.105, 8.909, 18.815], [0.384, 6.45, 13.795], [7.065, 3.766, 18.175], [5.849, 8.348, 15.464], [6.445, 5.106, 14.346], [6.106, 0.935, 17.222], [4.658, 9.897, 13.72], [8.141, 1.515, 12.216], [3.464, 3.45, 13.537], [6.518, 3.916, 13.386], [1.754, 3.247, 17.263], [9.896, 1.999, 18.915], [4.879, 9.682, 15.207], [3.907, 0.332, 12.69], [0.885, 2.067, 12.814], [2.363, 2.096, 14.364], [5.105, 5.752, 14.57], [0.69, 9.606, 13.832], [8.434, 3.899, 17.502], [5.374, 4.912, 17.983]]}, "structure_after_r2SCAN": {"cell_angstrom": [10.5, 10.5, 28.0], "elements": "O O Si O Si O Si O O O O Si O Si O O Si O O O O O O Si O O O O Si O O O Si Si Si O O Si O O Si O Si O O Si Si O O Si O Si Si O Si Si O O O O O O O O O O O Si O O Si Si Hf O O Hf O Hf Hf O O O O O O Hf O Hf O O O O O Hf Hf O Hf Hf O O Hf Hf O O Hf Hf Hf O O Hf O Hf O O O O O O Hf Hf O O O Hf O Hf O O O O O O O O O O O O Hf O O O Hf Hf O O O O O Mg O Be O O Be Mg Mg Be O Mg O O Mg O Be Be Be Mg", "tags": "111000110001001010101111110011110111101001001100010100001011100110110101222222112212222211212222122111211211212111222212121211211121111121121121111111111111111111111111", "positions_angstrom": [[5.955, 2.933, 9.787], [4.183, 6.441, 8.941], [1.662, 4.552, 11.052], [10.055, 2.446, 8.854], [4.059, 4.326, 5.904], [10.076, 6.903, 7.695], [2.715, 7.225, 12.062], [8.81, 0.203, 9.956], [9.13, 8.247, 5.817], [6.52, 6.773, 7.658], [8.006, 0.011, 5.749], [5.05, 6.573, 10.285], [5.602, 4.932, 5.838], [1.937, 6.441, 5.596], [2.705, 4.49, 9.817], [5.473, 0.71, 6.486], [8.875, 3.345, 14.227], [7.048, 4.171, 7.89], [2.741, 5.515, 17.072], [9.766, 10.467, 7.602], [1.678, 6.677, 9.336], [5.823, 7.962, 9.985], [4.367, 10.163, 9.837], [3.274, 0.811, 9.38], [6.202, 5.432, 10.277], [8.392, 8.933, 11.684], [3.003, 5.303, 5.058], [2.064, 6.485, 7.221], [10.393, 9.392, 16.36], [5.127, 3.152, 12.373], [0.183, 4.458, 10.443], [10.202, 2.416, 14.39], [3.913, 1.186, 6.33], [9.021, 9.078, 10.25], [6.87, 4.168, 9.502], [5.546, 9.027, 12.383], [0.927, 10.11, 12.413], [9.46, 9.825, 6.112], [8.268, 3.902, 10.202], [7.665, 1.368, 7.943], [1.809, 9.397, 5.853], [8.315, 7.995, 9.285], [6.841, 5.403, 6.835], [6.835, 9.361, 7.862], [9.85, 0.386, 16.867], [9.707, 3.203, 10.309], [6.793, 7.977, 8.717], [0.389, 10.054, 5.328], [3.007, 0.001, 5.621], [1.348, 9.604, 10.925], [3.948, 2.685, 5.612], [2.89, 5.557, 8.588], [1.074, 7.456, 8.056], [0.328, 6.162, 5.291], [9.141, 1.09, 8.618], [9.542, 6.713, 6.169], [1.895, 3.368, 12.081], [3.537, 4.511, 7.384], [9.774, 2.142, 11.508], [6.086, 0.93, 11.295], [1.64, 5.961, 11.967], [3.166, 1.264, 7.776], [1.465, 8.93, 7.416], [2.498, 8.471, 11.064], [4.785, 6.85, 14.961], [2.218, 7.992, 5.091], [8.154, 3.63, 15.677], [5.173, 2.296, 10.999], [8.254, 5.712, 6.056], [1.82, 0.297, 9.917], [6.946, 0.243, 6.992], [4.96, 10.169, 11.416], [9.694, 8.343, 22.164], [2.69, 1.846, 20.595], [7.939, 4.25, 22.591], [7.943, 0.435, 21.076], [9.688, 1.848, 20.592], [4.441, 0.435, 21.079], [8.411, 8.806, 13.657], [7.892, 0.726, 18.801], [2.691, 7.093, 20.579], [0.942, 9.487, 22.596], [7.894, 6.013, 19.022], [7.945, 9.492, 22.597], [9.692, 4.566, 20.776], [6.193, 8.344, 22.168], [6.191, 9.82, 20.787], [0.944, 5.681, 21.059], [7.71, 2.811, 13.198], [8.214, 0.161, 13.861], [4.439, 9.491, 22.602], [0.859, 5.958, 18.775], [9.697, 7.094, 20.576], [2.693, 3.099, 22.177], [6.192, 3.102, 22.172], [7.94, 1.806, 22.548], [2.727, 1.738, 18.425], [9.69, 3.1, 22.174], [9.694, 9.82, 20.78], [0.339, 8.436, 17.572], [4.332, 9.676, 16.934], [7.705, 5.744, 15.359], [4.444, 1.804, 22.552], [7.151, 7.488, 14.492], [6.282, 7.259, 18.422], [0.942, 0.434, 21.074], [1.21, 1.401, 15.633], [9.752, 3.41, 17.735], [0.942, 7.045, 22.535], [9.526, 7.08, 18.459], [0.942, 4.244, 22.592], [0.687, 4.738, 17.012], [4.344, 0.497, 18.911], [2.934, 8.08, 16.65], [6.192, 4.567, 20.771], [7.945, 7.051, 22.53], [6.187, 1.846, 20.592], [2.694, 4.564, 20.778], [2.922, 7.019, 18.407], [7.943, 5.684, 21.057], [1.012, 5.531, 15.176], [4.444, 4.248, 22.593], [3.569, 4.89, 14.207], [2.692, 8.342, 22.167], [1.03, 0.839, 19.016], [7.738, 9.984, 17.122], [0.938, 1.801, 22.549], [4.576, 5.891, 18.922], [9.119, 4.936, 13.826], [2.788, 0.538, 16.761], [6.194, 7.097, 20.578], [10.249, 7.949, 13.564], [9.364, 5.958, 16.747], [0.895, 9.772, 15.123], [0.129, 8.835, 10.124], [6.42, 5.898, 16.871], [4.446, 7.05, 22.53], [6.226, 8.545, 16.738], [6.028, 1.805, 18.505], [2.692, 9.818, 20.783], [2.388, 7.816, 13.56], [4.484, 8.375, 18.578], [4.443, 5.683, 21.057], [2.826, 6.519, 15.247], [8.951, 8.831, 15.831], [3.719, 2.029, 10.353], [4.158, 6.566, 11.643], [4.35, 2.976, 18.233], [8.022, 8.513, 18.478], [0.159, 6.047, 13.495], [6.974, 3.399, 17.925], [5.735, 8.068, 15.161], [6.291, 4.812, 14.122], [6.055, 0.583, 16.891], [4.612, 9.731, 13.5], [8.068, 1.108, 12.177], [3.342, 3.169, 13.367], [6.396, 3.601, 13.214], [1.659, 2.884, 16.97], [9.789, 1.615, 18.592], [4.804, 9.423, 14.96], [3.887, 0.23, 12.509], [0.858, 1.75, 12.66], [2.262, 1.765, 14.148], [4.959, 5.515, 14.258], [0.986, 8.959, 13.664], [8.324, 3.565, 17.228], [5.296, 4.526, 17.689]]}, "run_times": ["melt and quench of 2 cells with the learned potential PET-MAD, 64 runs (168 atoms): 2,767 to 6,503 s each on 4 vCPUs (AMD EPYC, Intel Xeon).", "r²SCAN relaxation, 128 runs (168 atoms): 121 to 727 s each on 16 vCPUs (AMD EPYC, Intel Xeon).", "HSE06 single point, 4 runs (168 atoms): 395 to 955 s each on 16 vCPUs (AMD EPYC, Intel Xeon)."]}